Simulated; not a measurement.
{"formula": "Ti2PtCuGa2", "space_group": "P-6m2", "property": "orbital make-up of the electronic states", "method": {"name": "r²SCAN, with Löwdin's projections of the states", "program": "our DFT code", "known_error": "In our tests on 61 crystals, our DFT code and VASP agreed within 0.05 eV on a centre and 1 point on a share nine times in ten, but another choice of orbitals often changes a share by 10 to 60% of itself, and typically moves a centre by 0.1 eV, or by 0.3 for an early metal's d and 0.7 for a metal's p."}, "notes": ["Our DFT code projects the states on free atoms' orbitals, made orthogonal by Löwdin's method, and our own script averages over energy, so counts and shares are approximate.", "A shell's centre is the mean energy of the middle 80% of its filled states, over all its element's atoms, and its marks are the means around their 10% and 90% points. Its count includes its share of the bonds, so a formally empty shell has one too.", "Energies are from the Fermi level, and states are counted down to −12 eV, or −17 for Ti 3d, Ga 4s and Ga 4p. A shell may have gaps between its marks, so its centre is a mean and needn't be a level. Weight in a distant band can pull a mark far out, and the centre too.", "Densities of states are of both spins, and are converged to about 5%, except beside narrow peaks and in dips. Those at the Fermi level are averaged over about 0.1 eV, so beside a steep edge they take in its tail.", "The rest of the states lies in shells that aren't named, such as most elements' outer s, or in no orbital, as between the atoms. Most metals' empty p shells aren't projected on, so their neighbours' counts and shares take in part of that weight.", "These states are calculated without spin–orbit coupling, which would split Pt 5d.", "The remaining notes are on the crystal's structure and ground state.", "r²SCAN can give a metal moments that are too large, or that the real one lacks, and can choose the wrong order."], "caution": "The crystal's structure or ground state is in some doubt; see the notes after the results.", "values": {"filled_shells": {"Ti 3d": {"electrons_per_atom": 2.9, "centre_eV": -1.93, "lower_mark_eV": -5.4, "upper_mark_eV": -0.3}, "Pt 5d": {"electrons_per_atom": 8.9, "centre_eV": -4.23, "lower_mark_eV": -5.8, "upper_mark_eV": -2.3}, "Cu 3d": {"electrons_per_atom": 9.7, "centre_eV": -3.52, "lower_mark_eV": -4.3, "upper_mark_eV": -2.7}, "Ga 4s": {"electrons_per_atom": 1.2, "centre_eV": -7.2, "lower_mark_eV": -9.3, "upper_mark_eV": -2.4}, "Ga 4p": {"electrons_per_atom": 2.7, "centre_eV": -3.3, "lower_mark_eV": -6.6, "upper_mark_eV": -0.8}}, "states_at_the_fermi_level_per_eV_per_atom": 0.41, "mean_states_per_eV_per_atom_in_ranges_from_the_fermi_level": {"−1.5 to 0 eV": 0.6, "−0.3 to 0 eV": 0.49, "0 to 0.3 eV": 0.48, "0 to 1.5 eV": 0.79}, "shares_at_the_fermi_level_percent": {"Ti 3d": 62, "Ga 4p": 18, "Pt 5d": 7, "Cu 3d": 5, "Ga 4s": 1, "the rest": 6}, "states_at_the_fermi_level_per_eV_per_atom_of_its_element": {"Ti 3d": 0.76, "Pt 5d": 0.18, "Cu 3d": 0.13, "Ga 4s": 0.011, "Ga 4p": 0.23}}, "structure": {"cell": {"a": 4.279, "c": 5.67}, "sites": [["Ti", "2g", 0, 0, 0.2468], ["Pt", "1c", "1/3", "2/3", 0], ["Cu", "1f", "2/3", "1/3", 0.5], ["Ga", "1d", "1/3", "2/3", 0.5], ["Ga", "1e", "2/3", "1/3", 0]], "relaxed_in": "r²SCAN", "starting_structure": "a calculated one from the Open Quantum Materials Database"}, "ground_state": {"method": "r²SCAN", "program": "our DFT code", "energy_above_hull_meV_per_atom": 21, "magnetic_order": "ferromagnetic", "kind_of_order_is_decided_in_this_method": false}, "notes_on_the_results": {"notes": ["Within 1.5 eV of the Fermi level the density of states, per eV and atom and averaged over about 0.1 eV, is highest (1.10) at +0.90 eV. Within 1.5 eV of the Fermi level it is lowest (0.40) at −0.05 eV.", "The remaining notes are on the crystal's structure and ground state.", "The magnetic order is undecided, since the lowest states are too close to rank with confidence."]}, "run_times": {"this_property": ["Our DFT code, r²SCAN single point with density of states (6 atoms, 600 k-points, 3,888-point k-mesh for the density of states, spin-polarised): 36 s on 16 vCPUs (AMD EPYC)."]}}